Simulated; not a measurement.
{"property": "segregation of a dopant, solute or vacancy to a planar fault", "host": "Rh", "host_structure": "fcc", "fault": "coherent twin boundary on (1 1 1)", "guest": "La on a site of Rh", "series": ["Guests on sites of Rh at the coherent twin boundary on (1 1 1) in fcc Rh"], "definition": "A segregation energy is that of the cell with the guest at a site, less that with it at the reference, 8.8 Å from the fault's middle. A negative one means that the fault binds the guest.", "method": "r²SCAN, with plane waves and PAW, in a fixed periodic cell of 192 sites, in which the faults lie 18 Å apart and the guest 9.3 Å from its images. The learned potential PET-MAD, which knows no charge, relaxed 15 starts, with the guest or its neighbours pushed off each site. r²SCAN relaxed every atom, from each ideal site, keeping each start's symmetry. The plane waves faded out smoothly about a cutoff of 450 eV, with Gaussian smearing of 0.2 eV, and energies are taken to zero width. It was relaxed on 4×4×1 k-points, and its energy is on 7×7×2. The DFT code's search for lower electronic states ran on each final structure, on the coarser mesh, and included magnetic ones. PBEsol and RPBE repeated the main sites as single points on r²SCAN's structures, at 360 and 360 eV. The structures were scaled by 0.995 for PBEsol and 1.014 for RPBE, which brings the pure host to that functional's own volume. There is no spin–orbit coupling, and no vibration or temperature. Neighbours are listed out to 3.28 Å, or to 1.22 times the nearest one's distance if that is more.", "known_errors": "No segregation energy has been checked directly. The changes that they imply in an intrinsic fault's energy missed their check against four measured alloys of Cu and Ag, with 5 to 10% of solute: all fell, as measured, but the median error was 75% (8 mJ/m²), and the three of Cu fell too far. Wider or longer cells, or denser k-meshes, moved the energies of ten substitutional solutes in nonmagnetic elemental metals by 0.005 eV (5%) on average, and at most by 0.02. Larger cells weren't tried in compounds. A search with three times the starts and no symmetry changed one of 13 cases drawn at random, none of them an interstitial, by over 0.01 eV. That was Ni in TiN, by 0.06, which can leave its site in several directions. A metal's expansion is an estimate, corrected by the finer mesh's stress and a guessed stiffness, and can differ by 0.05 Å from its relaxed structure's.", "segregation_energy_on_the_site_nearest_the_fault's_middle_eV": {"r2SCAN": -0.047, "PBEsol": -0.031, "RPBE": -0.035}, "agreement": "The methods agree on the sign. They span 0.016, or 42% of their mean size.", "lowest_site_near_the_fault": {"height_ang": -2.2, "segregation_energy_eV": {"r2SCAN": -0.155, "PBEsol": -0.14, "RPBE": -0.131}}, "sites": [{"height_ang": 0.0, "segregation_energy_eV": {"r2SCAN": -0.047, "PBEsol": -0.031, "RPBE": -0.035}, "r2SCAN": {"without_the_guest": {"stacking": "hexagonal", "neighbours_ang": "6 Rh at 2.688, 6 Rh at 2.693", "bader_charge_e": -0.01}, "neighbours_ang": "6 Rh at 2.772, 6 Rh at 2.795", "move_off_the_site_ang": 0.0, "bader_charge_e": 1.19, "segregation_on_the_coarser_mesh_eV": -0.019}}, {"height_ang": -2.2, "segregation_energy_eV": {"r2SCAN": -0.155, "PBEsol": -0.14, "RPBE": -0.131}, "r2SCAN": {"without_the_guest": {"stacking": "cubic", "neighbours_ang": "3 Rh at 2.682, 6 Rh at 2.688, 3 Rh at 2.693", "bader_charge_e": 0.01}, "neighbours_ang": "6 Rh at 2.763, 3 Rh at 2.786, 3 Rh at 2.824", "move_off_the_site_ang": 0.04, "bader_charge_e": 1.19, "segregation_on_the_coarser_mesh_eV": -0.168}}, {"height_ang": -4.39, "segregation_energy_eV": {"r2SCAN": 0.056}, "r2SCAN": {"without_the_guest": {"stacking": "cubic", "neighbours_ang": "3 Rh at 2.682, 9 Rh at 2.688", "bader_charge_e": 0.0}, "neighbours_ang": "6 Rh at 2.764, 3 Rh at 2.794, 3 Rh at 2.800", "move_off_the_site_ang": 0.01, "bader_charge_e": 1.19, "segregation_on_the_coarser_mesh_eV": 0.058}}, {"height_ang": -6.58, "segregation_energy_eV": {"r2SCAN": 0.019}, "r2SCAN": {"without_the_guest": {"stacking": "cubic", "neighbours_ang": "12 Rh at 2.688", "bader_charge_e": 0.0}, "neighbours_ang": "6 Rh at 2.764, 6 Rh at 2.802", "move_off_the_site_ang": 0.0, "bader_charge_e": 1.19, "segregation_on_the_coarser_mesh_eV": 0.003}}, {"height_ang": -8.78, "role": "the reference", "stands_at_eV": 0.0, "r2SCAN": {"without_the_guest": {"stacking": "cubic", "neighbours_ang": "12 Rh at 2.688", "bader_charge_e": 0.0}, "neighbours_ang": "6 Rh at 2.764, 6 Rh at 2.801", "move_off_the_site_ang": 0.0, "bader_charge_e": 1.19}}], "change_in_the_fault's_energy_for_each_percent_of_those_sites_mJ_per_m2": {"about": "It's an estimate for dilute guests spread at random, with no segregation. One part sums the energies on the 5 atomic planes of Rh nearest the fault, and is uncertain by about 2.4, from the reference alone. The other is from the fault's own stress, as each per cent changes the lattice by +0.322%, taken as alike along all axes.", "r2SCAN": -8.6, "its_parts": {"from_the_sites": -6.3, "from_the_lattice": -2.3}}, "relaxation_volume_at_the_reference_from_the_cell's_pressure_r2SCAN_ang3": 13.3, "clean_fault_r2SCAN": {"energy_mJ_per_m2": 118, "expansion_along_the_normal_ang": 0.0, "volume_for_each_site_ang3": 13.73}, "perfect_crystal_r2SCAN": {"space_group": "Fm-3m (225)", "unstrained_cell_to_which_the_indices_refer": {"a_ang": 3.801, "b_ang": 3.801, "c_ang": 3.801, "alpha": 90.0, "beta": 90.0, "gamma": 90.0}, "bulk_modulus_at_fixed_shape_and_sites_GPa": 281}, "structures_r2SCAN": {"about": "The atoms are those nearest the guest, in Å from it, with z along the fault's normal.", "cell_ang": [[8.063, -4.655, 0.0], [0.0, 9.311, 0.0], [0.0, 0.0, 35.118]], "at_a_height_of_0.0_ang": ["La 0.000 0.000 0.000", "Rh 1.389 2.399 0.000", "Rh 2.772 0.004 0.000", "Rh -1.383 -2.402 0.000", "Rh 1.383 -2.402 0.000", "Rh -2.772 0.004 0.000", "Rh -1.389 2.399 0.000", "Rh -1.388 0.802 -2.289", "Rh -1.388 0.802 2.289", "Rh 0.000 -1.603 -2.289", "Rh 0.000 -1.603 2.289", "Rh 1.388 0.802 -2.289", "Rh 1.388 0.802 2.289", "Rh -2.676 -1.545 -2.211", "Rh -2.676 -1.545 2.211", "Rh 2.676 -1.545 -2.211", "Rh 2.676 -1.545 2.211", "Rh 0.000 3.090 -2.211", "Rh 0.000 3.090 2.211", "Rh -4.031 -2.327 0.000", "Rh 0.000 4.655 0.000", "Rh 4.031 -2.327 0.000", "Rh -2.700 3.109 -2.228", "Rh -2.700 3.109 2.228", "Rh 1.343 -3.893 -2.228", "Rh 1.343 -3.893 2.228", "Rh -1.346 -0.777 -4.426", "Rh -1.346 -0.777 4.426", "Rh 0.000 1.554 -4.426", "Rh 0.000 1.554 4.426"], "at_the_reference": ["La 0.000 0.000 0.000", "Rh 1.382 2.394 0.000", "Rh 2.764 0.000 0.000", "Rh -1.382 -2.394 0.000", "Rh 1.382 -2.394 0.000", "Rh -2.764 0.000 0.000", "Rh -1.382 2.394 0.000", "Rh 1.389 0.802 -2.296", "Rh -1.389 -0.802 2.296", "Rh 1.389 -0.802 2.296", "Rh 0.000 -1.604 -2.296", "Rh 0.000 1.604 2.296", "Rh -1.389 0.802 -2.296", "Rh 2.676 1.545 2.203", "Rh -2.676 -1.545 -2.203", "Rh 0.000 -3.090 2.203", "Rh 2.676 -1.545 -2.203", "Rh -2.676 1.545 2.203", "Rh 0.000 3.090 -2.203", "Rh 4.032 2.328 0.000", "Rh 0.000 4.655 0.000", "Rh 4.032 -2.328 0.000", "Rh 2.699 -3.109 2.219", "Rh 1.343 -3.892 -2.219", "Rh -1.343 3.892 2.219", "Rh -2.699 3.109 -2.219", "Rh 1.346 0.777 4.433", "Rh -1.346 -0.777 -4.433", "Rh 0.000 -1.554 4.433", "Rh 1.346 -0.777 -4.433"]}, "run_times": ["r²SCAN relaxation of the perfect crystal, in the DFT code (1 atoms): 13 s on 8 vCPUs (AMD EPYC).", "r²SCAN relaxation of a fault, with single points of it and of the perfect crystal, in the DFT code (16 atoms): 461 s on 16 vCPUs (AMD EPYC).", "a search of a guest's sites and forms on the learned potential PET-MAD (192 atoms): 62 s on 16 vCPUs (Intel Xeon).", "r²SCAN runs of the wide cell without a guest, in the DFT code, 2 runs (192 atoms): 468 to 958 s each on 16 vCPUs (AMD EPYC, Intel Xeon).", "r²SCAN relaxation and single point of a guest at one site, in the DFT code, 5 runs (192 atoms): 1,054 to 6,110 s each on 32 vCPUs (AMD EPYC, Intel Xeon).", "PBEsol search for the perfect crystal's volume, in the DFT code (1 atoms): 7 s on 8 vCPUs (AMD EPYC).", "PBEsol single points on r²SCAN's structures, in the DFT code, 3 runs (192 atoms): 920 to 2,434 s each on 16 vCPUs (AMD EPYC, Intel Xeon Platinum 8375C).", "RPBE search for the perfect crystal's volume, in the DFT code (1 atoms): 8 s on 8 vCPUs (AMD EPYC).", "RPBE single points on r²SCAN's structures, in the DFT code, 3 runs (192 atoms): 1,016 to 2,532 s each on 16 vCPUs (AMD EPYC 9755, Intel Xeon 6975P-C)."]}